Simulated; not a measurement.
{"formula": "Ca2CoPtO6", "space_group": "P-1", "property": "magnetic ground state among collinear orders", "method": {"name": "r²SCAN+U (U = 2.3 eV on Co)", "program": "dft", "known_error": "On oxides and halides with a U in our tests, it told rightly whether a magnet has a net moment or is an antiferromagnet in 158 of 184, missed measured ordered moments by 0.3 μB on average, and gave an order to 10 of 11 that really have none. Its competing phases and elements may have used any of our builds. Put on one zero, their energies agreed within 0.13 meV per atom in nine of ten, but about one magnetic run in fifty ended in another state."}, "notes": ["The moments are spins alone, and a site's is that within a sphere whose radius is about 0.4 of its atom's shortest bond.", "A label such as O1 counts that element's sites, in the structure's order.", "The values with spin–orbit coupling rest on a further run, with no atom moved and the spins started along c. All the others leave it out."], "caution": "Some of these results are doubtful; see the notes after them.", "values": {"magnetic_order": "antiferromagnetic", "kind_of_order_is_decided_in_this_method": false, "net_moment_μB_per_formula_unit": 0.0, "site_moments_μB": {"Co": [2.89, -2.89], "Pt": [0.22, -0.22], "O1": [0.17, -0.17, 0.03, -0.03], "O2": [0.14, -0.14, 0.09, -0.09], "O3": [0.1, -0.1, 0.02, -0.02]}, "with_spin_orbit": {"sizes_of_spin_moments_μB": {"Co": 2.9, "Pt": 0.07, "O": 0.08}}, "without_it_on_the_same_k_points": {"sizes_of_spin_moments_μB": {"Co": 2.89, "Pt": 0.22, "O": {"from": 0.02, "to": 0.17}}}, "list_of_orders": [{"order": "parallel spins (0.4 μB on Pt)", "energy_meV_per_magnetic_atom": 0}, {"order": "the ground state's order (spins opposed in half of the Co–Pt pairs at 3.79 Å, half at 3.85 Å, half at 3.91 Å, none of the Co–Co pairs at 5.38 Å and half at 5.42 Å)", "energy_meV_per_magnetic_atom": 0.3}, {"order": "spins opposed in half of the Co–Pt pairs at 3.79 Å, half at 3.85 Å, half at 3.91 Å, none of the Co–Co pairs at 5.38 Å and all at 5.42 Å", "energy_meV_per_magnetic_atom": 2.8}]}, "structure": {"cell": {"a": 5.363, "b": 5.409, "c": 5.439, "alpha": 119.42, "beta": 90.99, "gamma": 118.69}, "sites": [["Ca", "2i", 0.2664, 0.522, 0.7671], ["Co", "1a", 0, 0, 0], ["Pt", "1f", 0.5, 0, 0.5], ["O", "2i", 0.1541, 0.894, 0.6486], ["O", "2i", 0.3014, 0.0071, 0.1951], ["O", "2i", 0.3048, 0.5049, 0.1904]], "relaxed_in": "r²SCAN+U (U = 2.3 eV on Co)", "starting_structure": "a calculated one from the Alexandria database"}, "ground_state": {"method": "r²SCAN+U", "program": "dft", "energy_above_hull_meV_per_atom": 98}, "notes_on_the_results": {"notes": ["By their coarse meshes of k-points, the list's energies can be several meV off.", "The magnetic order is undecided, since the lowest states are too close to rank with confidence. One of them has a net moment of 5.0 μB per formula unit, and the values are for another. Spins are opposed in half of the Co–Pt pairs at 3.79 Å and in half at 3.85 Å. The spins form (001) layers 2.2 Å apart, two up and two down. The pairs that O bridges at over 140° are Co–O–Pt at 3.79 to 3.90 Å (149 to 156°), half opposed.", "This is the lowest state found from 13 collinear starts. The list's distances and energies, per Co or Pt atom, are from rougher runs with fewer k-points, on the structure relaxed from parallel spins. With the two compared states relaxed and with the full k-points, this state lies 3.7 meV per Co or Pt atom below parallel spins. The list leaves out further states, from +3.3 up.", "By our own fit to the orders' energies, the couplings compete. So a non-collinear order, which this search leaves out, may be lower on the undistorted crystal, although this order's distortion can make up for that.", "In its magnetic order, a distortion shifts atoms by up to 0.02 Å, which is averaged out in the structure that is given.", "The electrons with a U may settle in several states, and this is the lowest that a search found in this cell.", "The crystal comes out as a metal with its U, which suits insulators: a U favours moments, and an order of charges or orbitals that would open a gap can be missed."]}}